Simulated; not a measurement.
{"formula": "SrMnRhGe2", "space_group": "I-4m2", "property": "surface energy and work function", "of": {"face": "(0 0 1)", "terminations": ["Sr, with Ge at 1.40 Å beneath it as cut", "Ge, with MnRh at 1.38 Å beneath it as cut"]}, "method": {"name": "r²SCAN on a slab", "program": "dft", "known_error": "In our r²SCAN tests on four faces of Fe and Ni, work functions were 0.25 to 1.0 eV too low, and Fe's mean surface energy matched measurement; other magnets' are untested."}, "notes": ["The slab was started in the crystal's magnetic order, and no other was tried at the face.", "The surface stress is rough: in our test on one face of a metal, it went from 0.8 to 1.9 N/m with the mesh and the thickness.", "The moments are sizes, for each element's outermost atoms, however deep those lie. Each is within a sphere whose radius is about 0.4 of its atom's shortest bond, so a change in that bond at the face changes the value by that alone.", "The cut breaks 23.0 Sr–Ge (3.26 to 3.27 Å), 11.5 Sr–Mn (3.45 to 3.47 Å), 11.5 Sr–Rh (3.46 to 3.48 Å) and 5.7 Ge–Ge (2.75 to 2.82 Å) bonds per nm², for the two new faces together.", "The slab's two sides differ, so its energy and stress are their means, and any pair of numbers is in the order of the terminations.", "The slab is bare and stoichiometric. A learned potential (PET-OMat) chose its cut and starting positions, from which r²SCAN relaxed it, with its middle held. A reconstruction may have been missed, and no other thickness was tried.", "The remaining notes are on the crystal's structure and ground state.", "r²SCAN can give a metal moments that are too large, or that the real one lacks, and can choose the wrong order."], "caution": "The crystal's structure or ground state is in some doubt; see the notes after the results.", "values": {"mean_surface_energy_J_per_m2": 1.12, "work_function_eV": [2.48, 4.76], "mean_tensile_surface_stress_averaged_over_directions_N_per_m": 0.6, "outer_atoms_move_out_from_slab_middle_A": [{"Sr": -0.14}, {"Ge": -0.13}], "moment_within_spheres_of_topmost_atoms_μB": [{"Mn": 3.52}, {"Mn": 3.4}], "their_moment_within_spheres_in_the_crystal_μB": [{"Mn": 3.5}, {"Mn": 3.5}]}, "structure": {"cell": {"a": 4.173, "c": 11.057}, "sites": [["Sr", "2a", 0, 0, 0], ["Mn", "2c", 0, 0.5, 0.25], ["Rh", "2d", 0, 0.5, 0.75], ["Ge", "4e", 0, 0, 0.374]], "relaxed_in": "r²SCAN", "starting_structure": "a calculated one from the Alexandria database", "slab": {"atoms": 40, "thickness_A": 11.1, "surface_cell": {"a": 4.17, "b": 16.7, "gamma": 90.0}}}, "ground_state": {"method": "r²SCAN", "program": "dft", "energy_above_hull_meV_per_atom": 53, "magnetic_order": "antiferromagnetic"}, "notes_on_the_results": {"notes": ["Another cut of this face gives 1.1 J/m², as the mean of its two sides.", "The remaining notes are on the crystal's structure and ground state.", "In its magnetic order, a distortion shifts atoms by up to 0.03 Å, which is averaged out in the structure that is given."]}, "run_times": {"this_property": ["The learned potential PET-OMat, first guess at the structure, which DFT may not use (20 atoms): 8 s on 4 vCPUs (Intel Xeon).", "The learned potential PET-OMat, screening and relaxations of candidate slabs, 4 runs: from 41 s (at most 100 atoms, 1 face) to 1.8 min (at most 96 atoms, 8 faces) on 16 vCPUs, summing to 4.7 min.", "r²SCAN relaxation in a fixed cell, 6 runs (spin-polarised, cell with vacuum, 5 steps): from 59 s (20 atoms, 81 k-points) to 2.7 min (40 atoms, 27 k-points) on 16 vCPUs, summing to 9.3 min.", "r²SCAN single point, 9 runs (spin-polarised): from 66 s (20 atoms, 169 k-points, cell with vacuum) to 4.7 min (40 atoms, 52 k-points, cell with vacuum) on 16 vCPUs, summing to 25 min.", "Together these used 10 vCPU-hours.", "These runs were for 6 cuts of its faces together."]}}